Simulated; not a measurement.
{"formula": "WCo3", "space_group": "P6_3/mmc", "property": "core-level shift in X-ray photoemission", "of": {"line": "W 4f", "reference": "tungsten, in space group 229"}, "method": {"name": "r²SCAN without spin–orbit coupling, with a core electron lifted to the Fermi level on one atom in a supercell of 64 atoms, and the valence electrons relaxed (ΔSCF). Our own script subtracts the reference crystal's result", "program": "VASP 6.6.1", "known_error": "Our only tests on magnets were ten lines of Fe, Co, Ni, NiO, Co₃Sn₂S₂, CuBi₂O₄ and VN (to which r²SCAN gives moments), of which divalent Cu's lay 1.5 eV below the measured one, and the others from 0.7 below to 0.4 above, while in ionic oxides without moments most lines were about 1 eV too high."}, "notes": ["A positive shift is a higher binding energy than the reference's. The initial-state part is from the level's depth in the ground state, and the screening part is positive where the hole is screened less well than in the reference. Satellites, vibrations and surfaces are left out.", "The level's depth is from the crystal's own cell, and the screening part from two runs of the supercell with the same settings, with the hole and without. There the hole's atom is a species of its own, and the others may have softer PAW files.", "The reference was calculated at its measured structure.", "The remaining notes are on the crystal's structure and ground state.", "r²SCAN puts the magnetic metals Cr, Fe and Co too low in energy beside many of their compounds, so one that has been made can seem unstable, most of all where that element is among its competing phases.", "A non-collinear magnetic order, of which none was calculated, may be lower.", "r²SCAN can give a metal moments that are too large, or that the real one lacks, and can choose the wrong order."], "caution": "The crystal's structure or ground state is in some doubt; see the notes after the results.", "values": {"binding_energy_from_the_fermi_level_eV": 31.36, "binding_energy_shift_eV": -0.04, "initial_state_part_eV": 0.09, "screening_part_eV": -0.13, "counted_from": "the Fermi level", "reference_counted_from": "the Fermi level"}, "structure": {"cell": {"a": 5.071, "c": 4.131}, "sites": [["W", "2c", "1/3", "2/3", 0.25], ["Co", "6h", 0.8373, 0.6746, 0.25]], "relaxed_in": "r²SCAN", "starting_structure": "a measured one from the Crystallography Open Database"}, "ground_state": {"method": "r²SCAN", "program": "our DFT code", "energy_above_hull_meV_per_atom": 88, "magnetic_order": "antiferromagnetic"}, "notes_on_the_results": {"notes": ["The spins were started in the crystal's antiferromagnetic order. The reference, tungsten, is calculated with no moments allowed, so any shift includes what the moments themselves do.", "The remaining notes are on the crystal's structure and ground state.", "In its magnetic order, a distortion strains the crystal by up to 0.6% and shifts atoms by up to 0.01 Å, which is averaged out in the structure that is given."]}, "run_times": {"this_property": ["VASP, r²SCAN ground state with its core levels, 2 runs: 26 s (1 atom, 24×24×24 k-mesh) and 23 min (16 atoms, 448 k-points, spin-polarised) on 16 vCPUs (AMD EPYC).", "VASP, r²SCAN ΔSCF core-level binding energy from a ground state and a core-hole run, 2 runs: 5.2 min (27 atoms, 4×4×4 k-mesh) and 44 min (64 atoms, 32 k-points, spin-polarised) on 16 vCPUs.", "Together these used 19 vCPU-hours.", "Its runs, timed or not, include those on its reference."]}}